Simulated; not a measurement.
{"formula": "C9H7Br2NO2", "space_group": "Cc", "property": "band gap", "method": {"name": "HSE06, without phonons or spin–orbit coupling, but for the values that name the coupling", "program": "dft", "known_error": "In our tests on crystals of molecules or rare-gas atoms, HSE06's gap was 2 to 4.6 eV narrower than our G₀W₀'s and 3.8 narrower than one measured band gap, though 0.3 above one edge of absorption."}, "notes": ["Coordinates of k are in the reciprocal axes of the conventional cell."], "structure": {"cell": {"a": 16.714, "b": 3.916, "c": 14.65, "beta": 93.69}, "sites": [["C", "4a", 0, 0.026, 0], ["C", "4a", 0.0175, 0.3593, 0.1666], ["C", "4a", 0.0748, 0.1412, 0.0333], ["C", "4a", 0.0854, 0.3107, 0.1169], ["C", "4a", 0.2054, 0.229, 0.2088], ["C", "4a", 0.3475, 0.273, 0.933], ["C", "4a", 0.351, 0.4421, 0.0209], ["C", "4a", 0.4335, 0.4245, 0.5502], ["C", "4a", 0.4419, 0.2562, 0.6347], ["H", "4a", 0.172, 0.159, 0.2676], ["H", "4a", 0.2237, -0.0011, 0.1737], ["H", "4a", 0.2574, 0.3822, 0.2309], ["H", "4a", 0.3057, 0.3548, 0.5181], ["H", "4a", 0.3309, 0.2611, 0.0719], ["H", "4a", 0.3838, 0.1361, 0.7423], ["H", "4a", 0.4942, 0.39, 0.9355], ["O", "4a", 0.1572, 0.4424, 0.1465], ["O", "4a", 0.3746, 0.2155, 0.679], ["N", "4a", 0.3457, 0.1339, 0.8634], ["Br", "4a", 0.029, 0.4204, 0.7811], ["Br", "4a", 0.1644, 0.0627, 0.9637]], "relaxed_in": "r²SCAN+rVV10", "starting_structure": "a measured one from the Crystallography Open Database"}, "values": {"band_gap_eV": 4.39, "gap_type": "direct", "valence_top_at": "zone-boundary point k = (1, 0, 0)", "conduction_bottom_at": "zone-boundary point k = (1, 0, 0)", "least_direct_gap_eV": 4.39, "band_gap_with_spin_orbit_eV": 4.38}, "ground_state": {"method": "r²SCAN+rVV10", "program": "dft", "energy_above_hull_meV_per_atom": 347, "band_gap_eV": 3.59, "magnetic_order": "none"}, "notes_on_the_results": {"notes": ["The gap with spin–orbit coupling is HSE06's, less the 0.01 eV that the coupling takes from the gap in r²SCAN on this structure."]}, "run_times": {"this_property": ["HSE06 single point with band energies (42 atoms, 15 k-points, bands at 6 k-points): 34 s on 16 vCPUs (AMD EPYC).", "r²SCAN single point (42 atoms, 24 k-points): 41 s on 4 vCPUs (Intel Xeon).", "r²SCAN single point (42 atoms, 96 k-points): 15 s on 16 vCPUs (AMD EPYC).", "r²SCAN single point with band energies, 2 runs (42 atoms, 24 k-points): 10 s (bands at 5 k-points) and 23 s (bands at 62 k-points) on 16 vCPUs (AMD EPYC).", "r²SCAN+SOC single point with band energies (42 atoms, 24 k-points, with a search for the band edges over many further k-points): 84 s on 16 vCPUs (AMD EPYC).", "Together these used 47 vCPU-minutes.", "Of these, the runs added for a study of the band edges with spin–orbit coupling (methods run: r²SCAN, r²SCAN+SOC) used 38 vCPU-minutes.", "A calculation may also rest on runs that weren't added for it."]}}